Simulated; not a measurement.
{"fragment": "CH2N", "formula": "CH2N", "face": "tetragonal MoSi₂(112)", "about": "Part of a network of reactions for the thermal atomic layer deposition of MoSi2 on itself. The slab was cut from the crystal at rev-vdW-DF2's lattice (a = 3.215, c = 7.867 Å), and is 8.3 Å thick, with its lowest 57% of atoms held and Si outermost. In rev-vdW-DF2 it had the lowest surface energy of 19 endings of 9 low-index faces that aren't polar, each in its smallest cell, at chemical potentials midway between those of the film's equilibria with its two neighbouring solids. In rev-vdW-DF2's tests of this slab with Cl, CO and an adatom, a finer k-mesh than the energies' moved an energy of adsorption by up to 0.02 eV (1.8%), a wider cell (where the site was the same) by 0.03 eV (2.3%), and more held layers by 0.09 eV (7.4%), where the percentages are of those energies' mean size. Its outer atoms shift off their symmetric places, in patterns that lie within 0.02 eV a cell of one another. The film is taken to be this form of the crystal, though it may grow in another, or be amorphous.", "method": "Plane-wave PAW DFT. rev-vdW-DF2 made the structures and vibrations, from starts that learned potentials proposed, and r²SCAN+rVV10, optB88-vdW and RPBE are single points on those structures. optB88-vdW is close kin to rev-vdW-DF2, so their agreement shows little, and RPBE has no dispersion, so it binds large fragments too weakly. A star marks what is adsorbed. Each fragment is alone in its cell on a clean face, where a film that grows is crowded and rough. Energies are electronic, with no zero-point energy unless they say so. The slab is Mo24Si60, with its lowest 48 atoms held, in a cell of 1.24 nm² by 25 Å, with a dipole correction. Its k-mesh is 2×2 shifted for structures and 3×3 for energies, which are extrapolated from a Gaussian smearing of 0.2 eV. Each energy had a search for lower electronic states. rev-vdW-DF2's also tested for a magnet, and the other methods have spin only where it found one. Free molecules and solids were relaxed in rev-vdW-DF2 too, in cells and meshes of their own, and each method has one cutoff for them and the slab. Atoms count as bonded within 1.22 times the sum of their covalent radii plus 0.1 Å, and hollows of different stacking aren't told apart. Wavenumbers are with the slab held still, so by the reduced mass the stretch of a bond to one of its atoms is too low, by up to about half where that atom is much the lighter.", "search": "The learned potential PET-MAD relaxed 40 starts, which were made by docking it at random sites. It then tried 16 changes to the lowest. Another learned potential relaxed 96 more starts. DFT relaxed 5 of the proposed structures.", "known_errors": ["Against 9 binding energies of H, O and small molecules on Ru, Rh and Ir, derived from measurements, the mean absolute error was 0.33 eV (29% of the mean size) in rev-vdW-DF2, 0.49 (43%) in r²SCAN+rVV10, 0.33 (29%) in optB88-vdW and 0.29 (25%) in RPBE. In rev-vdW-DF2, all of them were too strong. RPBE's error is mostly that of NH₃ and two alkanes, which it binds too weakly or not at all. In rev-vdW-DF2, 7 differences between them of over 0.2 eV (0.61 on average) were 25% off, and 100% had the right sign. So rev-vdW-DF2 missed our pass mark (0.2 eV and 25%, with differences under 50% off and 85% right in sign). Trends between faces are barely tested. No measured case had a halogen, a precursor or a large ligand, or was on Mo or a compound.", "A random 75 early fragments were searched again, about three times as hard and from another seed. In rev-vdW-DF2 that found a state over 0.1 eV lower (3% of a mean formation energy) in 6 of them, by at most 0.8 eV. The larger ones among them had had about 50 to 65 starts on PET-MAD, where later ones have 112."], "formation_energy_eV": {"reaction": "CH4(g) + NH3(g) → CH2N* + 2.5 H2(g)", "rev-vdW-DF2": 0.99, "r²SCAN+rVV10": 1.16, "optB88-vdW": 0.9, "RPBE": 1.73, "range": "0.83 eV, 69% of their mean size (0.26 eV without RPBE)", "signs": "agree"}, "in_rev-vdW-DF2": {"bonded": "C to 1 Si; N to 2 Si", "bonds_to_the_slab_Å": {"C1–Si(s)": [1.99], "N4–Si(s)": [1.76, 1.81]}, "own_bonds_Å": {"C1–H2": 1.1, "C1–H3": 1.1, "C1–N4": 1.46}, "bader_charge_e": -1.97, "bader_charges_e": {"C1": -0.24, "H2": 0.03, "H3": 0.03, "N4": -1.78}, "work_function_eV": {"clean": 4.58, "with_it": 4.38}, "largest_move_of_a_slab_atom_Å": 0.46, "poses_and_their_eV_above_it_on_the_structures_mesh": [["C to 1 Si; N to 2 Si", 0.0], ["C to 1 Si; N to 2 Si", 0.03], ["C to 1 Si; N to 1 Mo and 2 Si", 0.1], ["C to 1 Mo; N to 1 Mo and 2 Si", 0.17], ["C to 1 Si; N to 2 Si", 0.22]], "structure_Å": "C1 0.00 0.00 1.54; H2 -0.19 -0.55 2.48; H3 0.65 0.86 1.75; N4 -1.27 0.39 0.92; Si(s) 0.86 -1.07 0.10; Si(s) -1.93 -0.66 -0.32; Si(s) -2.00 1.83 0.10"}, "run_times": ["a search for a fragment's poses with the learned potential PET-MAD (88 atoms): 159 s on 16 vCPUs (AMD EPYC).", "relaxations with a learned potential, and not DFT (88 atoms): 20 s on one shared H100.", "rev-vdW-DF2 relaxation of a slab, 6 runs (84 to 88 atoms): 23 to 118 s each on 16 vCPUs (AMD EPYC).", "rev-vdW-DF2 single point on a slab, with a search for lower electronic states, 4 runs (84 to 88 atoms): 16 to 341 s each on 16 vCPUs (AMD EPYC).", "r²SCAN+rVV10 single point on a slab, with a search for lower electronic states, 2 runs (84 to 88 atoms): 92 to 171 s each on 16 vCPUs (AMD EPYC).", "optB88-vdW single point on a slab, with a search for lower electronic states, 2 runs (84 to 88 atoms): 29 to 63 s each on 16 vCPUs (AMD EPYC).", "RPBE single point on a slab, with a search for lower electronic states, 2 runs (84 to 88 atoms): 36 to 41 s each on 16 vCPUs (AMD EPYC).", "rev-vdW-DF2 force constants of an adsorbate by finite differences in the DFT code (88 atoms): 507 s on 16 vCPUs (AMD EPYC)."]}